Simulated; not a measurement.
{"formula": "Pt2VSe6", "space_group": "P2_1/m", "property": "orbital make-up of the electronic states", "method": {"name": "r²SCAN+rVV10, with Löwdin's projections of the states", "program": "our DFT code", "known_error": "In our tests on 61 crystals, our DFT code and VASP agreed within 0.05 eV on a centre and 1 point on a share nine times in ten, but another choice of orbitals often changes a share by 10 to 60% of itself, and typically moves a centre by 0.1 eV, or by 0.3 for an early metal's d and 0.7 for a metal's p."}, "notes": ["Our DFT code projects the states on free atoms' orbitals, made orthogonal by Löwdin's method, and our own script averages over energy, so counts and shares are approximate.", "A shell's centre is the mean energy of the middle 80% of its filled states, over all its element's atoms, and its marks are the means around their 10% and 90% points. Its count includes its share of the bonds, so a formally empty shell has one too.", "Energies are from the Fermi level, and states are counted down to −12 eV, or −17 for V 3d and Se 4p. A shell may have gaps between its marks, so its centre is a mean and needn't be a level. Weight in a distant band can pull a mark far out, and the centre too.", "Densities of states are of both spins, and are converged to about 5%, except beside narrow peaks and in dips. Those at the Fermi level are averaged over about 0.1 eV, so beside a steep edge they take in its tail.", "The rest of the states lies in shells that aren't named, such as most elements' outer s, or in no orbital, as between the atoms. Most metals' empty p shells aren't projected on, so their neighbours' counts and shares take in part of that weight.", "These states are calculated without spin–orbit coupling, which would split Pt 5d and Se 4p.", "The remaining notes are on the crystal's structure and ground state.", "Without a U, r²SCAN+rVV10 can turn an insulating sulfide or selenide with moments into a metal, as r²SCAN did GaV₄S₈ in our tests, though most such metals had no gap in HSE06 either.", "r²SCAN+rVV10 can give a metal moments that are too large, or that the real one lacks, and can choose the wrong order."], "caution": "The crystal's structure or ground state is in some doubt; see the notes after the results.", "structure": {"cell": {"a": 7.254, "b": 3.606, "c": 15.605, "beta": 103.02}, "sites": [["Pt", "2e", 0.0797, 0.25, 0.4131], ["Pt", "2e", 0.4087, 0.25, 0.0855], ["V", "2e", 0.7924, 0.25, 0.7437], ["Se", "2e", 0.1542, 0.25, 0.5776], ["Se", "2e", 0.3562, 0.25, 0.9209], ["Se", "2e", 0.4573, 0.25, 0.2492], ["Se", "2e", 0.6762, 0.25, 0.5825], ["Se", "2e", 0.8264, 0.25, 0.911], ["Se", "2e", 0.9644, 0.25, 0.2457]], "relaxed_in": "r²SCAN+rVV10", "starting_structure": "a calculated one from the Alexandria database"}, "values": {"filled_shells": {"Pt 5d": {"electrons_per_atom": 8.4, "centre_eV": -4.27, "lower_mark_eV": -6.1, "upper_mark_eV": -1.9}, "V 3d": {"electrons_per_atom": 3.7, "centre_eV": -2.18, "lower_mark_eV": -5.4, "upper_mark_eV": -0.4}, "Se 4p": {"electrons_per_atom": 4.3, "centre_eV": -3.33, "lower_mark_eV": -6.1, "upper_mark_eV": -0.9}}, "states_at_the_fermi_level_per_eV_per_atom": 0.16, "mean_states_per_eV_per_atom_in_ranges_from_the_fermi_level": {"−1.5 to 0 eV": 0.53, "−0.3 to 0 eV": 0.24, "0 to 0.3 eV": 0.27, "0 to 1.5 eV": 0.46}, "shares_at_the_fermi_level_percent": {"Se 4p": 67, "V 3d": 26, "Pt 5d": 5, "the rest": 2}, "states_at_the_fermi_level_per_eV_per_atom_of_its_element": {"Pt 5d": 0.037, "V 3d": 0.39, "Se 4p": 0.16}}, "ground_state": {"method": "r²SCAN+rVV10", "program": "our DFT code", "energy_above_hull_meV_per_atom": 60, "magnetic_order": "ferromagnetic", "kind_of_order_is_decided_in_this_method": false}, "notes_on_the_results": {"notes": ["Within 1.5 eV of the Fermi level the density of states, per eV and atom and averaged over about 0.1 eV, is highest (0.72) at −1.25 eV. Within 1.5 eV of the Fermi level it is lowest (0.14) at −0.05 eV.", "The remaining notes are on the crystal's structure and ground state.", "The crystal's relaxation began in space group C2/m with 9 atoms in the primitive cell, and didn't keep that symmetry.", "The magnetic order is undecided, since the lowest states are too close to rank with confidence.", "Spin–orbit coupling takes the ground state's density of states at the Fermi level from 0.16 to 0.23 per eV per atom."]}, "run_times": {"this_property": ["Our DFT code, r²SCAN+rVV10 single point with density of states (36 atoms, 90 k-points, 450-point k-mesh for the density of states, spin-polarised): 12 min on 16 vCPUs (AMD EPYC)."]}}